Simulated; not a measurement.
{"formula": "ScCoRuSi2", "space_group": "I-4m2", "property": "relaxed structure and formation energy", "method": {"name": "r²SCAN", "program": "dft", "known_error": "On alloys and other crystals with few anions or none in our tests, it missed measured formation enthalpies by 0.05 eV per atom and volumes by 1.5% on average. Its competing phases and elements may have used any of our builds. Put on one zero, their energies agreed within 0.13 meV per atom in nine of ten, but about one magnetic run in fifty ended in another state."}, "notes": ["A learned potential took the relaxation's first steps, and DFT finished it. No distortion of lower symmetry was looked for, except any that an order of spins or orbitals brings, so the crystal may be unstable against one.", "The hull is built from a list of measured and predicted phases of these elements, in the same method. Most of those were relaxed by a learned potential and then loosely by DFT, which in a few left the potential's cell as it was.", "In our tests the cohesive energies of 22 transition metals missed by 0.4 eV per atom on average, and a compound carries its elements' errors in proportion.", "The states at the Fermi level are averaged over about 0.1 eV.", "Our list of phases has no other structure of this formula, so none was compared.", "r²SCAN puts the magnetic metals Cr, Fe and Co too low in energy beside many of their compounds, so one that has been made can seem unstable, most of all where that element is among its competing phases. In our tests, the formation energies of CoSb, Co₂P, Zr₂Co, HfCo₂, FeGe, FeSi and Cr₃Si lay about 0.1 to 0.2 eV per atom above measured ones, but those of Pt's alloys with Cr or Fe (CrPt₃, FePt, FePt₃ and Fe₃Pt) lay about as far below."], "structure": {"cell": {"a": 3.923, "c": 9.492}, "sites": [["Sc", "2a", 0, 0, 0], ["Co", "2c", 0, 0.5, 0.25], ["Ru", "2d", 0, 0.5, 0.75], ["Si", "4e", 0, 0, 0.3745]], "relaxed_in": "r²SCAN", "before_relaxation": {"source": "a calculated one from the Alexandria database", "space_group": "I-4m2", "cell": {"a": 3.947, "c": 9.545}, "sites": [["Sc", "2a", 0, 0, 0], ["Co", "2c", 0, 0.5, 0.25], ["Ru", "2d", 0, 0.5, 0.75], ["Si", "4e", 0, 0, 0.3751]]}}, "values": {"formation_energy_eV_per_atom": -0.773, "energy_above_hull_meV_per_atom": 26, "cohesive_energy_eV_per_atom": 5.65, "band_gap_eV": 0.0, "states_at_fermi_level_per_eV_per_atom": 0.37, "unenhanced_sommerfeld_coefficient_mJ_per_K2_per_mol_of_atoms": 0.88, "density_g_per_cm3": 5.94, "volume_Å3_per_atom": 14.6, "magnetic_order": "none", "dimensions_of_bonding": 3, "is_polar": false, "nearest_neighbours_Å": {"Co–Si": 2.29, "Ru–Si": 2.29, "Sc–Si": 3.02}, "neighbours": {"Sc": "8 Si at 3.02 Å, 4 Co at 3.08 Å and 4 Ru at 3.08 Å", "Co": "4 Si at 2.29 Å, 4 Ru at 2.77 Å and 4 Sc at 3.08 Å [distorted cuboctahedron]", "Ru": "4 Si at 2.29 Å, 4 Co at 2.77 Å and 4 Sc at 3.08 Å [distorted cuboctahedron]", "Si": "2 Co at 2.29 Å, 2 Ru at 2.29 Å, 1 Si at 2.38 Å and 4 Sc at 3.02 Å"}, "shortest_distances_of_other_pairs_Å": {"Sc–Sc": 3.92, "Co–Co": 3.92, "Ru–Ru": 3.92}, "lowest_mixture_of_other_formulas": [{"formula": "Sc2Ru3Si4", "space_group": "C2/c", "share_of_atoms": 0.6, "formation_energy_eV_per_atom": -0.931}, {"formula": "ScCo2Si2", "space_group": "I4/mmm", "share_of_atoms": 0.333, "formation_energy_eV_per_atom": -0.72, "structure_is_from": "the Materials Project"}, {"formula": "Co", "share_of_atoms": 0.067}], "energy_above_that_mixture_meV_per_atom": 26}, "notes_on_the_results": {"notes": ["The formation energy is relative to hcp Sc (ferromagnetic in r²SCAN, unlike the real metal; the moments lower that metal by about 40 meV per Sc atom), ferromagnetic fcc Co (lower in r²SCAN than its usual form), hcp Ru and diamond Si.", "No lower state came from starting with parallel or opposed spins."]}, "run_times": {"relaxation_and_ground_state": ["The learned potential PET-OMat, first guess at the structure, which DFT may not use (5 atoms): 10 s on 4 vCPUs (AMD EPYC).", "r²SCAN single point, 8 runs: from 7 s (5 atoms, 512 k-points, light settings) to 29 s (10 atoms, 256 k-points, spin-polarised, light settings) on 4 vCPUs (AMD EPYC), summing to 1.9 min.", "r²SCAN single point (10 atoms, 256 k-points, spin-polarised, light settings): 17 s on 16 vCPUs (AMD EPYC).", "r²SCAN relaxation (5 atoms, 512 k-points, 5 steps): 12 s on 4 vCPUs (AMD EPYC).", "r²SCAN single point with band energies (5 atoms, 600 k-points, bands at 284 k-points): 14 s on 4 vCPUs (AMD EPYC).", "Together these used 14 vCPU-minutes."]}}